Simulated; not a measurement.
{"formula": "LaAu5In", "space_group": "P4/nmm", "property": "Mössbauer parameters", "of": {"nucleus": "197Au"}, "method": {"name": "r²SCAN", "program": "dft", "known_error": "Those of linear gold(I) were 11 to 38% too small, and those of square-planar gold(III) up to 1.9 mm/s off, most of all where the measured one is near zero."}, "notes": ["Spin–orbit coupling is left out, which can move the gradients at and beside Au and In. In our tests it moved some heavy elements' by next to nothing, and Bi's in Bi₂Se₃ by over half.", "The line was fitted to shifts from −1.47 to +2.45 mm/s, so one outside that range may be further off."], "caution": "Some of these results are doubtful; see the notes after them.", "structure": {"origin_choice": 2, "cell": {"a": 7.234, "c": 5.499}, "sites": [["La", "2c", 0.25, 0.25, 0.2422], ["Au", "2a", 0.75, 0.25, 0], ["Au", "8j", 0.056, 0.056, 0.7479], ["In", "2b", 0.75, 0.25, 0.5]], "relaxed_in": "r²SCAN", "starting_structure": "a guess, made by putting other elements into another crystal's structure, and relaxing or resizing it with learned potentials"}, "values": {"sites": {"Au1": {"isomer_shift_mm_per_s": null, "quadrupole_splitting_mm_per_s": 0.38, "Vzz_1e21_V_per_m2": 3.63, "asymmetry": 0, "Vzz_axis": "along c (towards a neighbouring In)"}, "Au2": {"isomer_shift_mm_per_s": null, "quadrupole_splitting_mm_per_s": 0.96, "Vzz_1e21_V_per_m2": 8.91, "asymmetry": 0.3, "Vzz_axis": "at right angles to c (towards a neighbouring La)"}}}, "ground_state": {"method": "r²SCAN", "program": "dft", "energy_above_hull_meV_per_atom": 0, "magnetic_order": "none"}, "notes_on_the_results": {"notes": ["The parameters are for atoms at rest. Velocities are for the γ ray of 77.3 keV. The splitting has the sign of eQVzz, for the ground level's tabulated quadrupole moment Q of +547 mb (Stone, IAEA, INDC(NDS)-0833, 2021). A site's number counts its element's sites in the structure's order.", "At Au1 the isomer shift comes out as +0.39 mm/s.", "At Au1, a coarser mesh of k-points changes the quadrupole splitting by 0.07 mm/s.", "At Au2 the isomer shift comes out as +2.75 mm/s.", "By Löwdin's projections in the DFT code, Au1's d orbitals hold 9.72 electrons, and dxy + dx²−y² − (dxz + dyz)/2 − dz² is +0.06, with z along the axis of Vzz; Au2's d orbitals hold 9.68 electrons, and dxy + dx²−y² − (dxz + dyz)/2 − dz² is +0.01, with z along the axis of Vzz. These counts move charge from anions to cations, so they compare only between sites with like neighbours, and to about 0.03 electron. A positive imbalance makes Vzz more positive, but uneven p orbitals, which aren't counted, often outweigh it.", "The isomer shift is against a source in Pt, from the density at the nucleus by a straight line that is fitted to the measured shifts of 12 sites. It misses those by nearly a fifth of their range, so the shift isn't given as a value."]}, "run_times": {"this_property": ["r²SCAN single point with electric field gradients (14 atoms, 686 k-points): 76 s on 4 vCPUs (Intel Xeon).", "r²SCAN single point with electric field gradients on a coarser k-mesh as a check (14 atoms, 300 k-points): 22 s on 4 vCPUs (Intel Xeon).", "r²SCAN single point (14 atoms, 300 k-points): 74 s on 4 vCPUs (Intel Xeon).", "Together these used 11 vCPU-minutes."]}}